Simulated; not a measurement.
{"formula": "LiCl", "space_group": "P6_3mc", "property": "dielectric response", "method": {"name": "r²SCAN perturbation theory, at 0 K", "program": "dft", "known_error": "In our tests against measurements, in r²SCAN, electronic permittivities of main-group and closed-shell compounds were typically 4% too high (65 crystals), and static ones under 20 were 4% off (85, mostly measured at room temperature)."}, "notes": ["The indices and the reflectance, at normal incidence, hold well below the gap and above the vibrations, and the polarisability is by Clausius and Mossotti's relation. A single permittivity is a mean over directions, and the single index and the reflectance follow from the mean electronic permittivity. The principal indices are listed lowest first, and the birefringence is their spread.", "Tensors have x along a and y in the plane of a and b, and a Born tensor is that of the atom at its site's listed position, with a row for each direction of the field.", "The listed frequencies are harmonic, at Γ and transverse, with each degenerate set given once. Stability away from Γ wasn't calculated.", "The static permittivity is for a cell that keeps its shape, so it leaves out any part from a piezoelectric strain.", "The remaining notes are on the crystal's structure and ground state.", "The gap of a halide in r²SCAN is typically 25 to 35% too narrow, by our tests."], "structure": {"cell": {"a": 3.895, "c": 6.227}, "sites": [["Li", "2b", "1/3", "2/3", 0], ["Cl", "2b", "1/3", "2/3", 0.3811]], "relaxed_in": "r²SCAN", "starting_structure": "a calculated one from the Materials Cloud three-dimensional crystals database, as copied in the data set Massive Atomic Diversity"}, "values": {"static_permittivity": 4.45, "electronic_permittivity": 2.39, "ionic_permittivity": 2.06, "refractive_index": 1.55, "principal_refractive_indices": [1.544, 1.544, 1.552], "birefringence": 0.008, "reflectance_below_the_gap": 0.046, "electronic_polarisability_Å3_per_formula_unit": 3.09, "static_permittivity_tensor": [[4.34, 0, 0], [0, 4.34, 0], [0, 0, 4.68]], "electronic_permittivity_tensor": [[2.38, 0, 0], [0, 2.38, 0], [0, 0, 2.41]], "born_charges_e": [{"site": "Li", "mean": 1.02, "tensor": [[1.01, 0, 0], [0, 1.01, 0], [0, 0, 1.03]]}, {"site": "Cl", "mean": -1.02, "tensor": [[-1.01, 0, 0], [0, -1.01, 0], [0, 0, -1.03]]}], "infrared_active_frequencies_cm-1": [312, 330], "permittivity_that_each_adds": [0.76, 1.3], "other_optical_frequencies_cm-1": [75, 191, 325, 375], "highest_polar_longitudinal_frequency_cm-1": 445}, "measured": ["Measured on LiCl (Fm-3m): electronic permittivity 2.79.", "Measured on LiCl (Fm-3m): electronic permittivity 2.78.", "Measured on LiCl (phase not stated): electronic permittivity 2.78 (4 K).", "Measured on LiCl (Fm-3m): highest zone-centre phonon 201 cm⁻¹ (film, far-infrared transmission).", "Measured on LiCl (Fm-3m): refractive index 1.662 (at 589.3 nm, immersion method).", "Measured on LiCl (Fm-3m): refractive index 1.662 (at 589 nm, 298 K).", "Measured on LiCl (Fm-3m): static permittivity 11.05 (298 K, at 2 MHz).", "Measured on LiCl (Fm-3m): static permittivity 11 (single crystal, 293 K, at 1 MHz).", "Measured on LiCl (rock salt, Fm-3m): static permittivity 11.86.", "Measured on LiCl (NaCl type, Fm-3m): zone-centre LO phonon 398 cm⁻¹ (infrared reflectivity oscillator fit).", "Measured on LiCl (Fm-3m): zone-centre LO phonon 398 cm⁻¹ (derived from TO frequency and measured dielectric constants, Lyddane-Sachs-Teller relation)."], "ground_state": {"method": "r²SCAN", "program": "dft", "energy_above_hull_meV_per_atom": 0, "magnetic_order": "none"}, "notes_on_the_results": {"notes": ["Of the 2.06 that the ions add to the mean permittivity, 1.30 comes from the vibration at 330 cm⁻¹ (kinetic energy 84% Li and 16% Cl) and 0.76 from that at 312 cm⁻¹ (84% Li and 16% Cl). The polar vibrations' mean frequency, weighted by what each adds and taken over inverse squares, is 323 cm⁻¹.", "The lowest optical vibration's kinetic energy is 85% Cl and 15% Li, and the highest one's 99% Li."]}, "run_times": {"this_property": ["r²SCAN DFPT Γ-point phonons, permittivity and Born charges with their ground state (4 atoms, 144 k-points, further k-points of its own for the field's response): 12 s on 4 vCPUs (Intel Xeon 6975P-C)."]}}